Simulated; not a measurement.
{"formula": "DyMoO4Cl", "space_group": "C2/m", "property": "electric field gradients and quadrupole couplings", "method": {"name": "r²SCAN", "program": "our DFT code", "known_error": "In our tests on 74 crystals, 83 quadrupole couplings of various elements lay typically 10% from the measured ones, and within 25% four times in five, though small ones can be far off."}, "notes": ["The gradients are for atoms at rest. Vzz is the tensor's principal value of largest size. A coupling is the size of eQVzz/h, for the isotope's tabulated quadrupole moment Q (Stone, IAEA, INDC(NDS)-0833, 2021). A site's number counts its element's sites in the structure's order.", "Any hyperfine field from the 4f moments of Dy is left out.", "The remaining notes are on the crystal's structure and ground state.", "Dy is calculated as trivalent, with its 4f electrons held in the core, so their moment and levels are left out. Its PAW file is pslibrary's, regenerated with an added f projector that was set by agreement with VASP.", "The gap in r²SCAN is usually too narrow, but the 4f levels that are left out, above all Pr's and Tb's, can really lie inside a wide gap, and make the real one narrower still."], "caution": "Some of these results are doubtful; see the notes after them.", "values": {"sites": {"Dy": {"Vzz_1e21_V_per_m2": null}, "Mo": {"Vzz_1e21_V_per_m2": 7.87, "asymmetry": 0.12, "isotope": "95Mo", "quadrupole_coupling_size_MHz": 4.19, "highest_NQR_line_MHz": 1.25}, "O1": {"Vzz_1e21_V_per_m2": -2.57, "asymmetry": 0.9, "isotope": "17O", "quadrupole_coupling_size_MHz": 1.59, "highest_NQR_line_MHz": 0.427}, "O2": {"Vzz_1e21_V_per_m2": 2.72, "asymmetry": 0.94, "isotope": "17O", "quadrupole_coupling_size_MHz": 1.69, "highest_NQR_line_MHz": 0.45}, "O3": {"Vzz_1e21_V_per_m2": -3.3, "asymmetry": 0.83, "isotope": "17O", "quadrupole_coupling_size_MHz": 2.04, "highest_NQR_line_MHz": 0.556}, "Cl": {"Vzz_1e21_V_per_m2": 3.92, "asymmetry": 0.45, "Vzz_axis": "at 38° to its shortest bond (to Dy)", "isotope": "35Cl", "quadrupole_coupling_size_MHz": 7.74, "highest_NQR_line_MHz": 4.0}}}, "structure": {"cell": {"a": 10.223, "b": 7.224, "c": 6.82, "beta": 107.25}, "sites": [["Dy", "4i", 0.2229, 0, 0.1105], ["Mo", "4i", 0.3625, 0, 0.7315], ["O", "4i", 0.2953, 0, 0.4654], ["O", "4i", 0.4584, 0, 0.2007], ["O", "8j", 0.1997, 0.3106, 0.1529], ["Cl", "4i", 0.0092, 0, 0.7636]], "relaxed_in": "r²SCAN", "starting_structure": "a calculated one from the Materials Project"}, "ground_state": {"method": "r²SCAN", "program": "our DFT code", "energy_above_hull_meV_per_atom": 0, "magnetic_order_without_4f_moments": "none"}, "notes_on_the_results": {"notes": ["In 10²¹ V/m², Vzz comes out as +8.09 (asymmetry 0.58) at Dy. That isn't given as a value, since the 4f electrons are frozen as a round shell, which leaves out their own gradient.", "By Löwdin's projections, Cl's p orbital along the axis of Vzz holds 1.77 electrons, and the two across it 1.87 each on average. These counts move charge from anions to cations, so they compare only between sites with like neighbours, and to about 0.03 electron. In our tests an imbalance of under 0.2 electron followed the gradient poorly.", "Where the asymmetry is near 1, Vzz's sign and axis say little."]}, "run_times": {"this_property": ["Our DFT code, r²SCAN single point with electric field gradients (14 atoms, 180 k-points): 6 s on 16 vCPUs (AMD EPYC).", "Our DFT code, r²SCAN single point (14 atoms, 180 k-points): 9 s on 16 vCPUs (AMD EPYC).", "Together these used 4.0 vCPU-minutes."]}}